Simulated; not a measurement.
{"formula": "GdMoO4", "space_group": "I4_1/amd", "property": "infrared spectrum", "method": {"name": "r²SCAN+U (U = 2.7 eV on Mo), from the harmonic vibrations at Γ and the Born charges, with those charges from Berry phases, and with the electronic permittivity in HSE06", "program": "dft", "known_error": "In our tests of r²SCAN on 200 measured infrared and Raman lines of 41 crystals, half of the frequencies were within 1.6% and nine in ten within 7%, soft ones worst, but no intensity was compared with a measurement; none of those tests was on a magnet."}, "notes": ["In our tests HSE06's electronic permittivity was 5% below the measured one in MnO, and 7 to 25% below PBEsol+U's in four oxides.", "By symmetry, the optical modes are 2A1g + 4B1g + B2g + 5Eg, seen in Raman spectra alone; 3A2u + 4Eu, seen in infrared spectra alone; and A1u + A2g + B1u + 2B2u, seen in neither.", "Only a few kinds of bond are examined in naming a mode's motion, so it may also stretch others.", "The magnetic order has less symmetry than the atoms, and the modes are averaged over its domains, so any splitting that it causes is left out.", "The lines are at their harmonic, transverse frequencies, and a negative one is imaginary. Stability away from Γ wasn't calculated. Intensities are areas, averaged over directions and for a mole of the formula as it's written. A relative one has the largest as 100, and is null where symmetry forbids the line. Brackets give the direction of the field that is absorbed. Only the main shares of the kinetic energy are given.", "The remaining notes are on the crystal's structure and ground state.", "The gap in r²SCAN+U may be too narrow, but a U on Mo or W can also open a gap in a crystal that is really a metal.", "r²SCAN+U can choose the wrong magnetic order, or give one to a crystal that really has none."], "structure": {"origin_choice": 2, "cell": {"a": 7.276, "c": 6.691}, "sites": [["Gd", "4a", 0, 0.75, 0.125], ["Mo", "4b", 0, 0.25, 0.375], ["O", "16h", 0, 0.0654, 0.189]], "relaxed_in": "r²SCAN+U (U = 2.7 eV on Mo)", "starting_structure": "a guess, made by putting other elements into another crystal's structure, and relaxing or resizing it with learned potentials"}, "values": {"infrared_active_lines": 7, "strongest_line_cm-1": null, "as_calculated_for_the_unstable_structure": {"strongest_line_cm-1": 651, "its_intensity_km_per_mol": 2991, "total_intensity_km_per_mol": 6018, "highest_polar_longitudinal_frequency_cm-1": 888, "lines": [{"frequency_cm-1": -327, "symmetry": "B2g", "relative_intensity": null, "raman_active": true, "kinetic_energy": "O 100%", "motion": "bends MoO₄ groups"}, {"frequency_cm-1": -199, "symmetry": "A1u", "relative_intensity": null, "raman_active": false, "kinetic_energy": "O 100%", "motion": "bends MoO₄ groups"}, {"frequency_cm-1": 69, "symmetry": "B1u", "relative_intensity": null, "raman_active": false, "kinetic_energy": "O 100%", "motion": "turns MoO₄ groups"}, {"frequency_cm-1": 87, "symmetry": "Eg", "relative_intensity": null, "raman_active": true, "kinetic_energy": "Gd 58%, Mo 35%"}, {"frequency_cm-1": 114, "symmetry": "B1g", "relative_intensity": null, "raman_active": true, "kinetic_energy": "Gd 92%"}, {"frequency_cm-1": 127, "symmetry": "Eg", "relative_intensity": null, "raman_active": true, "kinetic_energy": "O 72%, Mo 17%"}, {"frequency_cm-1": 144, "symmetry": "Eu (⊥ c)", "relative_intensity": 0, "raman_active": false, "kinetic_energy": "Mo 51%, O 27%, Gd 22%"}, {"frequency_cm-1": 150, "symmetry": "A2g", "relative_intensity": null, "raman_active": false, "kinetic_energy": "O 100%", "motion": "turns MoO₄ groups"}, {"frequency_cm-1": 181, "symmetry": "Eu (⊥ c)", "relative_intensity": 29, "raman_active": false, "kinetic_energy": "O 74%, Gd 26%"}, {"frequency_cm-1": 184, "symmetry": "A2u (∥ c)", "relative_intensity": 15, "raman_active": false, "kinetic_energy": "Gd 48%, O 34%, Mo 18%", "motion": "stretches Gd–O"}, {"frequency_cm-1": 204, "symmetry": "Eg", "relative_intensity": null, "raman_active": true, "kinetic_energy": "O 40%, Gd 31%, Mo 29%"}, {"frequency_cm-1": 206, "symmetry": "B1g", "relative_intensity": null, "raman_active": true, "kinetic_energy": "Mo 60%, O 32%", "motion": "shifts MoO₄ groups"}, {"frequency_cm-1": 251, "symmetry": "Eu (⊥ c)", "relative_intensity": 0, "raman_active": false, "kinetic_energy": "O 93%", "motion": "turns MoO₄ groups"}, {"frequency_cm-1": 317, "symmetry": "Eg", "relative_intensity": null, "raman_active": true, "kinetic_energy": "O 93%", "motion": "bends MoO₄ groups"}, {"frequency_cm-1": 351, "symmetry": "A1g", "relative_intensity": null, "raman_active": true, "kinetic_energy": "O 100%", "motion": "bends MoO₄ groups"}, {"frequency_cm-1": 390, "symmetry": "A2u (∥ c)", "relative_intensity": 4, "raman_active": false, "kinetic_energy": "O 69%, Mo 29%", "motion": "bends MoO₄ groups"}, {"frequency_cm-1": 439, "symmetry": "B1g", "relative_intensity": null, "raman_active": true, "kinetic_energy": "O 85%", "motion": "bends MoO₄ groups"}, {"frequency_cm-1": 442, "symmetry": "B2u", "relative_intensity": null, "raman_active": false, "kinetic_energy": "O 100%", "motion": "bends MoO₄ groups"}, {"frequency_cm-1": 651, "symmetry": "Eu (⊥ c)", "relative_intensity": 100, "raman_active": false, "kinetic_energy": "O 86%", "motion": "stretches Mo–O antisymmetrically"}, {"frequency_cm-1": 710, "symmetry": "Eg", "relative_intensity": null, "raman_active": true, "kinetic_energy": "O 88%", "motion": "stretches Mo–O antisymmetrically"}, {"frequency_cm-1": 754, "symmetry": "A2u (∥ c)", "relative_intensity": 52, "raman_active": false, "kinetic_energy": "O 77%, Mo 23%", "motion": "stretches Mo–O antisymmetrically"}, {"frequency_cm-1": 782, "symmetry": "B1g", "relative_intensity": null, "raman_active": true, "kinetic_energy": "O 81%, Mo 19%", "motion": "stretches Mo–O antisymmetrically"}, {"frequency_cm-1": 869, "symmetry": "B2u", "relative_intensity": null, "raman_active": false, "kinetic_energy": "O 100%", "motion": "stretches Mo–O symmetrically"}, {"frequency_cm-1": 888, "symmetry": "A1g", "relative_intensity": null, "raman_active": true, "kinetic_energy": "O 100%", "motion": "stretches Mo–O symmetrically"}]}}, "ground_state": {"method": "r²SCAN+U", "program": "dft", "energy_above_hull_meV_per_atom": 116, "magnetic_order": "antiferromagnetic"}, "notes_on_the_results": {"notes": ["No line or strength counts as a value, since the structure is unstable.", "The Born charges, as means over directions and each element's atoms, are 4.55 for Gd, 4.52 for Mo and −2.27 for O. A line's dipole needn't follow from the mean Born charges, since their principal values run from −4.07 to −1.04 for O.", "An imaginary frequency means that in r²SCAN+U the crystal would distort along that vibration. Moving the atoms along the vibration at 327i cm⁻¹ would lower the space group to Fddd."]}, "run_times": {"this_property": ["r²SCAN+U finite-difference Γ-point phonons with their ground state (24 atoms, 72 k-points, spin-polarised): 6.8 min on 16 vCPUs (AMD EPYC).", "r²SCAN+U single point with Berry-phase polarisation, 15 runs (24 atoms, 150 k-points, spin-polarised): 15 to 95 s each on 16 vCPUs (AMD EPYC), summing to 16 min.", "HSE06 single point (24 atoms, 36 k-points, spin-polarised): 7.7 min on 16 vCPUs (AMD EPYC).", "HSE06 DFPT permittivity and Born charges with their ground state (24 atoms, 36 k-points, further k-points of its own for the field's response, spin-polarised): 7.2 min on 32 vCPUs (AMD EPYC).", "Together these used 12 vCPU-hours."]}}